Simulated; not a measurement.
{"defect": "interstitial O", "place": "4.7 Å into the amorphous Al₂O₃ from interface 1, amorphous Al₂O₃ under amorphous SiO₂", "stack": "amorphous Al₂O₃ on amorphous SiO₂", "series": ["interstitial O in a stack of amorphous Al₂O₃ on amorphous SiO₂, by its depth at interface 1, amorphous Al₂O₃ under amorphous SiO₂"], "model": "The clean cell has 235 atoms and is 11.0 × 11.0 Å in the plane. It repeats 11 Å of amorphous Al₂O₃ and 13 Å of amorphous SiO₂, with no vacuum. The periodic stack has 11 Å of amorphous Al₂O₃ and 13 Å of amorphous SiO₂, with two abrupt interfaces and no hydrogen. Both glasses were melted and quenched together, with walls to keep their cations from mixing, on the learned potential NEP89, and then annealed on the learned potential PET-MAD, while a restraint kept the layers from polarising along the normal. This one was chosen from 8 that r²SCAN relaxed, by their energies, gaps, built-in fields and odd coordinations. r²SCAN aged it by keeping whichever of 140 local disturbances lowered it, and relaxed its atoms and its period at a fixed area. It is one model of many possible local structures.", "method": "Plane-wave PAW DFT in our DFT code, with waves that fade out about a cutoff of 510 eV and end at 561, the one k-point (¼, ¼, ¼) and 0.01 eV of Gaussian smearing. The meta-GGA r²SCAN and the screened hybrid HSE06 each relaxed all the atoms, at a fixed lattice. The learned potential PET-MAD, which knows no charge, relaxed 78 starts near this site and proposed 32 forms. Rough neutral single points, and then the relaxed states' orbitals, suggested which charges could be stable with the Fermi level between about -0.2 and 5.7 eV on HSE06's scale below. No charge past ±4 was tried, nor past ±2 in a cell that differs from the clean one only by an O atom or an added H. r²SCAN relaxed the likeliest forms, and some that were built by rule, with the charge +2, +1, 0, −1 or −2. In each charge that it held, it also relaxed any new form among the lowest two that another learned potential found from those forms and 32 or more distortions. That search had two rounds, whose starts and forms are counted together, repeats included. The second had more and other distortions, and handed up to twice as many forms to r²SCAN. HSE06 relaxed the lowest of them and further starts, with the charge +2, +1, 0, −1 or −2. Each charge's lowest state was then solved again, in every functional, with a free spin and a search for lower electronic states. A charge counts only if it stays at the defect. Its periodic images are removed by this study's own solution of Komsa and Pasquarello's model, with a Gaussian charge and a fitted dipole between layers of calculated permittivity, lined up at the far atoms. As a check, HSE06 relaxed each state again in a cell of twice the area, without that search. A layer's band edges are calculated apart, in the same functional on a k-mesh, and lined up by the potential at its inner atoms. They are the bulk material's, and lack a thin layer's confinement, though a monolayer's are those of the lone sheet. A crystal's have r²SCAN's shift from spin–orbit coupling, which nothing else has, and a glass's lie in the tails of its bands. No energy has vibrations or temperature.", "known_errors": "Against 10 measured levels of dangling bonds at Si and SiC under SiO₂, HSE06 was 0.58 eV off on average (28% of the gap). That failed our check, as it did no better between like cases than predicting no change. On Si its +1/0 levels were on average 0.31 eV too low (28%), and its 0/−1 levels 0.13 eV too high (12%). On SiC those of a C adatom over a second-layer C, which may not be the measured centre, were 2.01 eV too high (62%). Against 46 measured levels of main-group defects in bulk crystals, placed in the middle of such stacks' channels, HSE06 gave a value for 43, and was 0.13 eV off on average (7% of the gap). That missed our marks, but beat predicting no change between like cases. Against 24 measured levels of transition metals placed likewise, HSE06 was 0.18 eV off on average (13% of the gap). That passed our check. Against 9 measured levels in insulators, which are less surely assigned, HSE06 gave a value for 7, and was 0.54 eV off on average (8% of the insulator's calculated gap), mostly too low. That missed our marks, but beat predicting no change between like cases. Against 36 measured valence offsets at insulators, HSE06 was 0.73 eV off on average (36% of their size), mostly too low. That missed our marks, but beat predicting no change between like cases. HSE06's isotropic hyperfine couplings were a median of 22% from 9 measured ones. That missed our marks, but beat predicting no change between like cases. A 4×4 k-mesh moved r²SCAN's formation energies of seven defects by up to 0.03 eV (about 1%) in a stack on Si that is 12 Å wide, and a Si vacancy's by 0.18 eV (about 5%) in one of 11 Å. The search for forms had one round unless the method says two, and it can miss a lower one, above all in a glass. After one round, a harder search put some charge over 0.1 eV lower in r²SCAN in 18 of 70 random defects, by 0.55 eV on average (19% of those formation energies) and up to 1.3. After two, a third round did so in 8 of 50 others, by 0.47 eV on average (23% of those formation energies) and up to 1.0. A state with fewer than two unpaired electrons had our DFT code's light search for lower electronic states, and its standard one lowered none of 180 such states. In 139 defects, VASP's r²SCAN levels on the same structures differed by 0.02 eV on average (0.8% of the first layer's HSE06 gap).", "notes": ["In HSE06 these atoms have left their sites in the clean stack, by up to 1.8 Å: in charge +1 and 0, O188; in charge −1 and −2, O175, O188 and O191. The energies and levels of such a charge include that rearrangement.", "In HSE06's charge −2 the added atom has displaced one of the stack's own, which leaves O191 as the interstitial. ", "A cell of twice the area moves HSE06's energy of charge −1 by +0.19 eV and −2 by +0.24 eV, so the values aren't converged to better than that.", "A level within about 1 eV of an edge of amorphous Al₂O₃ may be that of a carrier which the glass traps by itself, beside the defect.", "In charge +1 it lies 3.4 Å into the amorphous Al₂O₃ from interface 1, amorphous Al₂O₃ under amorphous SiO₂.", "In charge −2 it lies 3.9 Å into the amorphous Al₂O₃ from interface 2, amorphous Al₂O₃ over amorphous SiO₂."], "conventions": "Edges, levels and orbitals count from each functional's own valence edge of amorphous Al₂O₃, where that layer comes nearest to the defect. A formation energy has the Fermi level there, and exchanges atoms with O₂ molecules. Atoms keep their numbers in the clean stack. The near atoms' places count from the defect's centre, with z across the layers. Each is at its periodic image nearest that, so a bond may cross the cell's edge. An IAO charge is an atom's charge in our DFT code's intrinsic atomic orbitals. A distortion includes any shift of whole layers against each other, which so small a cell can exaggerate.", "band_edges_eV": {"HSE06": {"amorphous Al₂O₃": {"valence": 0.0, "conduction": 5.44}, "amorphous SiO₂": {"valence": -0.51, "conduction": 6.96}}, "HISS": {"amorphous Al₂O₃": {"valence": 0.0, "conduction": 6.51}, "amorphous SiO₂": {"valence": -0.51, "conduction": 8.04}}, "TASK": {"amorphous Al₂O₃": {"valence": 0.0, "conduction": 6.12}, "amorphous SiO₂": {"valence": -0.52, "conduction": 7.98}}, "r²SCAN": {"amorphous Al₂O₃": {"valence": 0.0, "conduction": 4.37}, "amorphous SiO₂": {"valence": -0.51, "conduction": 5.85}}}, "lowest held charges as the Fermi level rises through the gap of amorphous Al₂O₃": {"HSE06": ["+1", "0", "−2"], "HISS": ["+1", "0", "−2"], "TASK": ["0", "−2"], "r²SCAN": ["0", "−2"]}, "charge_transition_levels": [{"charges": "+1/0", "eV": {"HSE06": 0.04, "HISS": 0.43, "TASK": -0.7, "r²SCAN": -0.64}, "against amorphous Al₂O₃": {"in the gap": ["HSE06", "HISS"], "under the valence edge": ["TASK", "r²SCAN"]}, "in_HSE06": {"both_charges_can_be_the_lowest": true, "mass_weighted_distortion_angstrom_root_u": 14.4, "note": "The two charges differ in their bonds, so the distortion and any relaxation energy include that rebonding, which may have a barrier.", "from the edges of amorphous Al₂O₃, eV": {"over_valence": 0.04, "under_conduction": 5.39}, "from the edges of amorphous SiO₂, eV": {"over_valence": 0.56, "under_conduction": 6.91}, "at the fixed atoms of charge +1": {"vertical_level_eV": 3.02, "relaxation_energy_eV": 2.98}, "eV in a cell of twice the area": 0.01}}, {"charges": "0/−1", "eV": {"HSE06": 2.35, "HISS": 3.04, "TASK": 1.29, "r²SCAN": 1.23}, "against amorphous Al₂O₃": {"in the gap": ["HSE06", "HISS", "TASK", "r²SCAN"]}, "in_HSE06": {"both_charges_can_be_the_lowest": false, "mass_weighted_distortion_angstrom_root_u": 10.6, "note": "The two charges differ in their bonds, so the distortion and any relaxation energy include that rebonding, which may have a barrier.", "from the edges of amorphous Al₂O₃, eV": {"over_valence": 2.35, "under_conduction": 3.08}, "from the edges of amorphous SiO₂, eV": {"over_valence": 2.87, "under_conduction": 4.6}, "eV in a cell of twice the area": 2.53}}, {"charges": "0/−2", "eV": {"HSE06": 1.89, "HISS": 2.51, "TASK": 0.94, "r²SCAN": 0.97}, "against amorphous Al₂O₃": {"in the gap": ["HSE06", "HISS", "TASK", "r²SCAN"]}, "in_HSE06": {"both_charges_can_be_the_lowest": true, "mass_weighted_distortion_angstrom_root_u": 12.0, "note": "The two charges differ in their bonds, so the distortion and any relaxation energy include that rebonding, which may have a barrier.", "from the edges of amorphous Al₂O₃, eV": {"over_valence": 1.89, "under_conduction": 3.55}, "from the edges of amorphous SiO₂, eV": {"over_valence": 2.4, "under_conduction": 5.07}, "eV in a cell of twice the area": 2.0}}, {"charges": "−1/−2", "eV": {"HSE06": 1.42, "HISS": 1.97, "TASK": 0.59, "r²SCAN": 0.71}, "against amorphous Al₂O₃": {"in the gap": ["HSE06", "HISS", "TASK", "r²SCAN"]}, "in_HSE06": {"both_charges_can_be_the_lowest": false, "mass_weighted_distortion_angstrom_root_u": 3.4, "note": "The two charges differ in their bonds, so the distortion and any relaxation energy include that rebonding, which may have a barrier.", "from the edges of amorphous Al₂O₃, eV": {"over_valence": 1.42, "under_conduction": 4.01}, "from the edges of amorphous SiO₂, eV": {"over_valence": 1.94, "under_conduction": 5.53}, "at the fixed atoms of charge −1": {"vertical_level_eV": 3.47, "relaxation_energy_eV": 2.05}, "eV in a cell of twice the area": 1.47}}], "U = E(q+1) + E(q−1) − 2E(q), in eV, by q": {"0": {"HSE06": 2.31, "HISS": 2.61, "TASK": 1.98, "r²SCAN": 1.86}, "−1": {"HSE06": -0.93, "HISS": -1.07, "TASK": -0.7, "r²SCAN": -0.51}}, "charge_states": [{"charge": "+1", "formation_energy_eV": {"HSE06": 0.46, "HISS": 0.03, "r²SCAN": 1.01}, "in_HSE06": {"net_spin_moment_mu_B": 1, "atoms": [{"atom": "O236", "bonds_angstrom": {"O70": 1.477, "Al38": 1.824, "Al20": 1.887}, "bond_angles_degrees": [66.5, 102.9, 116.7], "iao_charge": -0.46}, {"atom": "O189", "bonds_angstrom": {"Al34": 1.745, "Al26": 1.769}, "bond_angles_degrees": [154.0], "iao_charge": -0.66, "iao_charge_in_the_clean_stack": -0.94}, {"atom": "O188", "bonds_angstrom": {"Al20": 1.841, "Al15": 1.848, "Al26": 2.026}, "bond_angles_degrees": [92.4, 112.5, 155.1], "iao_charge": -0.69, "iao_charge_in_the_clean_stack": -0.91}, {"atom": "Al20", "bonds_angstrom": {"O81": 1.775, "O95": 1.817, "O188": 1.841, "O70": 1.876, "O236": 1.887}, "iao_charge": 1.38, "iao_charge_in_the_clean_stack": 1.32}, {"atom": "O175", "bonds_angstrom": {"Al30": 1.832, "Al25": 1.843, "Al36": 1.912}, "bond_angles_degrees": [91.8, 99.8, 136.8], "iao_charge": -0.92, "iao_charge_in_the_clean_stack": -0.85}, {"atom": "Al38", "bonds_angstrom": {"O128": 1.721, "O98": 1.729, "O96": 1.732, "O236": 1.824}, "bond_angles_degrees": [98.3, 104.2, 109.3, 111.3, 114.8, 119.4], "iao_charge": 1.37, "iao_charge_in_the_clean_stack": 1.34}, {"atom": "O70", "bonds_angstrom": {"O236": 1.477, "Al20": 1.876, "Al49": 1.882}, "bond_angles_degrees": [67.3, 108.9, 141.4], "iao_charge": -0.45, "iao_charge_in_the_clean_stack": -0.9}, {"atom": "Al49", "bonds_angstrom": {"O208": 1.756, "O112": 1.763, "O200": 1.805, "O70": 1.882, "O129": 2.017}, "iao_charge": 1.35, "iao_charge_in_the_clean_stack": 1.33}], "new_bonds_angstrom": {"Al15–O217": 1.93, "Al20–O236": 1.89, "Al26–O188": 2.03, "Al38–O236": 1.82, "Al49–O129": 2.02, "O70–O236": 1.48}, "broken_bonds_angstrom": {"Al20–O175": 2.99, "Al38–O70": 2.59, "Al49–O188": 4.41}, "largest_move_of_a_host_atom_angstrom": {"within 5 Å": 1.71, "beyond": 0.28}, "hirshfeld_spins": {"O189": 0.51, "O188": 0.39}, "hyperfine_couplings_MHz": [{"atom": "O188", "isotope": "O-17", "isotropic": -76.9, "principal_values": [-221.4, -5.2, -4.1]}, {"atom": "O189", "isotope": "O-17", "isotropic": -41.5, "principal_values": [-220.7, 47.4, 48.9]}, {"atom": "Al26", "isotope": "Al-27", "isotropic": -29.9, "principal_values": [-31.3, -30.7, -27.8]}, {"atom": "O180", "isotope": "O-17", "isotropic": -11.7, "principal_values": [-28.4, -3.5, -3.3]}], "localised_orbitals": [{"eV": 2.15, "spin": "down", "filling": 0.0, "share_on_the_near_atoms": 0.4, "largest_shares": {"O189": 0.49, "O188": 0.37}}, {"eV": 5.97, "spin": "up", "filling": 0.0, "share_on_the_near_atoms": 0.78, "largest_shares": {"O70": 0.35, "O236": 0.35}}, {"eV": 5.98, "spin": "down", "filling": 0.0, "share_on_the_near_atoms": 0.79, "largest_shares": {"O70": 0.35, "O236": 0.35}}], "included_correction_for_periodic_images_eV": 0.09, "near_atoms_angstrom": {"O175": [-0.91, 0.02, -0.46], "Al30": [-0.91, -1.17, 0.93], "O60": [0.72, -1.13, 1.77], "Al44": [2.11, 0.35, -0.67], "Al25": [-0.57, -0.02, -2.27], "O167": [1.17, 0.69, -2.08], "O56": [1.91, 1.53, 0.7], "O177": [-0.42, -2.62, -0.01], "O223": [2.23, -1.4, -0.6], "O96": [-1.96, 0.07, 1.87], "O236": [-0.67, 2.37, 1.35], "Al36": [-2.79, 0.17, -0.76], "O230": [-0.68, -1.77, -2.41], "Al32": [2.01, -2.15, 1.06], "Al20": [-1.35, 2.98, -0.3], "O72": [-2.82, -1.65, -0.63], "O95": [0.26, 3.14, -1.13], "O81": [-2.77, 1.9, -0.29], "Al38": [-1.87, 1.67, 2.52], "O70": [-1.01, 3.81, 1.34], "O128": [-1.23, 1.76, 4.12], "O200": [1.66, 4.43, 1.09], "O98": [-3.44, 2.38, 2.66], "O188": [-2.54, 4.17, -1.04], "Al26": [-4.14, 3.06, -0.47], "O112": [-0.61, -4.83, 1.76], "Al49": [0.32, 4.76, 2.26], "O208": [0.18, 3.83, 3.75], "Al15": [-1.7, -5.38, -1.81], "Al34": [-3.61, -4.73, 0.59], "O189": [-4.21, 4.67, 0.27], "O129": [1.88, -5.39, 3.23]}}, "change of HSE06's formation energy in a cell of twice the area, eV": 0.06, "higher_forms_without_the_electronic_search": {"r²SCAN": [{"eV_higher": 1.02, "net_spin_moment_mu_B": 1, "new_bonds_angstrom": {"O70–O236": 1.41}}]}}, {"charge": "0", "formation_energy_eV": {"HSE06": 0.51, "HISS": 0.46, "r²SCAN": 0.38}, "in_HSE06": {"net_spin_moment_mu_B": 0, "atoms": [{"atom": "O236", "bonds_angstrom": {"O175": 1.423, "Al30": 1.889, "Al44": 1.952}, "bond_angles_degrees": [111.2, 111.8, 135.1], "iao_charge": -0.43}, {"atom": "Al30", "bonds_angstrom": {"O60": 1.793, "O177": 1.793, "O96": 1.86, "O194": 1.874, "O236": 1.889}, "iao_charge": 1.33, "iao_charge_in_the_clean_stack": 1.33}, {"atom": "O175", "bonds_angstrom": {"O236": 1.423, "Al25": 1.857, "Al20": 2.055, "Al36": 2.205}, "bond_angles_degrees": [91.4, 92.1, 103.5, 120.4, 121.4, 125.6], "iao_charge": -0.43, "iao_charge_in_the_clean_stack": -0.85}, {"atom": "Al49", "bonds_angstrom": {"O208": 1.749, "O112": 1.77, "O70": 1.788, "O200": 1.79}, "bond_angles_degrees": [103.1, 103.1, 107.6, 111.4, 115.4, 116.2], "iao_charge": 1.39, "iao_charge_in_the_clean_stack": 1.33}, {"atom": "O188", "bonds_angstrom": {"Al20": 1.77, "Al15": 1.787, "Al26": 2.035}, "bond_angles_degrees": [97.4, 120.5, 142.1], "iao_charge": -0.9, "iao_charge_in_the_clean_stack": -0.91}], "new_bonds_angstrom": {"Al15–O217": 2.18, "Al26–O188": 2.04, "Al30–O236": 1.89, "Al44–O236": 1.95, "O175–O236": 1.42}, "broken_bonds_angstrom": {"Al30–O175": 2.74, "Al49–O188": 3.77}, "largest_move_of_a_host_atom_angstrom": {"within 5 Å": 1.56, "beyond": 0.6}, "included_correction_for_periodic_images_eV": 0.0, "near_atoms_angstrom": {"O236": [0.0, 0.0, 0.0], "O175": [-0.96, 0.7, -0.78], "Al30": [-0.83, -1.29, 1.1], "Al44": [1.82, 0.32, -0.63], "O60": [0.76, -1.3, 1.92], "O167": [1.14, 0.61, -2.21], "Al25": [-0.64, 0.08, -2.51], "O56": [1.89, 1.6, 0.77], "O96": [-1.88, 0.08, 1.8], "O223": [2.23, -1.43, -0.54], "O177": [-0.52, -2.69, 0.03], "O230": [-0.75, -1.66, -2.36], "Al20": [-1.37, 2.69, -0.45], "Al32": [2.06, -2.19, 1.1], "Al36": [-3.11, 0.23, -0.92], "O72": [-2.82, -1.52, -0.6], "O70": [-0.93, 2.92, 1.3], "O194": [-1.98, -2.35, 2.14], "Al49": [-0.05, 4.32, 1.97], "O188": [-2.42, 4.02, -0.95], "O200": [1.53, 4.43, 1.13], "Al26": [-4.18, 3.2, -0.36], "O208": [0.16, 3.89, 3.65], "O112": [-0.77, -5.09, 1.67], "Al15": [-1.72, 5.49, -1.7]}}, "change of HSE06's formation energy in a cell of twice the area, eV": 0.02, "higher_forms_without_the_electronic_search": {"HSE06": [{"eV_higher": 0.06, "net_spin_moment_mu_B": 0, "new_bonds_angstrom": {"Al30–O236": 1.9, "Al44–O236": 1.96, "O175–O236": 1.42}, "broken_bonds_angstrom": {"Al30–O175": 2.75}}], "r²SCAN": [{"eV_higher": 0.1, "net_spin_moment_mu_B": 0, "new_bonds_angstrom": {"Al30–O236": 1.89, "Al44–O236": 1.95, "O175–O236": 1.45}, "broken_bonds_angstrom": {"Al30–O175": 2.77}}, {"eV_higher": 0.44, "net_spin_moment_mu_B": 0, "new_bonds_angstrom": {"Al15–O217": 2.2, "Al20–O236": 2.0, "Al26–O188": 1.96, "Al44–O236": 2.1, "O175–O236": 1.46}, "broken_bonds_angstrom": {"Al20–O175": 2.85, "Al49–O188": 3.82}}, {"eV_higher": 0.54, "net_spin_moment_mu_B": 0, "new_bonds_angstrom": {"Al15–O217": 2.19, "Al20–O236": 1.89, "Al25–O236": 2.03, "Al26–O188": 1.98, "O175–O236": 1.46}, "broken_bonds_angstrom": {"Al20–O175": 2.88, "Al49–O188": 3.83}}, {"eV_higher": 0.73, "net_spin_moment_mu_B": 0, "new_bonds_angstrom": {"Al20–O236": 1.91, "Al25–O236": 1.94, "O175–O236": 1.45}, "broken_bonds_angstrom": {"Al20–O175": 2.69, "Al25–O175": 2.44}}, {"eV_higher": 0.87, "net_spin_moment_mu_B": 0, "new_bonds_angstrom": {"Al25–O236": 2.03, "Al30–O236": 1.96, "Al36–O236": 2.01, "Al44–O175": 2.03, "O175–O236": 1.46}, "broken_bonds_angstrom": {"Al25–O175": 2.71, "Al30–O175": 2.56, "Al36–O175": 3.07}}, {"eV_higher": 1.11, "net_spin_moment_mu_B": 0, "new_bonds_angstrom": {"Al15–O217": 2.02, "Al20–O236": 1.93, "Al26–O188": 1.97, "Al38–O236": 1.83, "Al49–O129": 2.04, "O70–O236": 1.51}, "broken_bonds_angstrom": {"Al20–O175": 2.95, "Al38–O70": 2.53, "Al49–O188": 4.4}}, {"eV_higher": 1.15, "net_spin_moment_mu_B": 2, "new_bonds_angstrom": {"Al5–O89": 2.18, "Al11–O121": 1.94, "Al31–O236": 1.91, "Al32–O118": 1.79, "Al32–O236": 1.73, "Al44–O236": 1.82}, "broken_bonds_angstrom": {"Al30–O175": 2.95, "Al32–O223": 3.15, "Al39–O206": 3.21, "Al47–O116": 2.37}}, {"eV_higher": 1.34, "net_spin_moment_mu_B": 0, "new_bonds_angstrom": {"Al5–O89": 2.21, "Al30–O72": 1.96, "Al30–O236": 1.87, "Al44–O236": 2.17, "O60–O236": 1.47}, "broken_bonds_angstrom": {"Al30–O60": 2.59}}, {"eV_higher": 1.5, "net_spin_moment_mu_B": 2, "new_bonds_angstrom": {"Al11–O121": 1.93, "Al18–O92": 2.17, "Al30–O236": 1.84, "Al32–O118": 1.83, "Al32–O236": 1.8, "Al44–O236": 1.78}, "broken_bonds_angstrom": {"Al8–O77": 2.58, "Al30–O194": 2.96, "Al32–O223": 3.17, "Al39–O206": 2.99}}, {"eV_higher": 1.72, "net_spin_moment_mu_B": 0, "new_bonds_angstrom": {"Al10–O70": 2.08, "Al20–O236": 1.82, "Al38–O236": 1.82, "O70–O236": 1.44}, "broken_bonds_angstrom": {"Al20–O70": 2.52, "Al38–O70": 2.84}}]}}, {"charge": "−1", "formation_energy_eV": {"HSE06": 2.86, "HISS": 3.5, "r²SCAN": 1.6}, "in_HSE06": {"net_spin_moment_mu_B": 1, "atoms": [{"atom": "O236", "bonds_angstrom": {"Al30": 1.917, "Al44": 1.999, "Al25": 2.002}, "bond_angles_degrees": [88.6, 130.5, 132.6], "iao_charge": -0.54}, {"atom": "Al25", "bonds_angstrom": {"O230": 1.735, "O175": 1.747, "O167": 1.781, "O97": 1.818, "O236": 2.002}, "iao_charge": 1.34, "iao_charge_in_the_clean_stack": 1.33}, {"atom": "O191", "bonds_angstrom": {"Al43": 1.742, "Al36": 1.824, "Al51": 1.939}, "bond_angles_degrees": [92.7, 130.4, 131.2], "iao_charge": -0.9, "iao_charge_in_the_clean_stack": -0.91}, {"atom": "Al30", "bonds_angstrom": {"O177": 1.805, "O60": 1.838, "O96": 1.84, "O194": 1.905, "O236": 1.917}, "iao_charge": 1.31, "iao_charge_in_the_clean_stack": 1.33}, {"atom": "O175", "bonds_angstrom": {"Al25": 1.747, "Al20": 1.848, "Al36": 1.929}, "bond_angles_degrees": [101.7, 119.9, 134.6], "iao_charge": -0.78, "iao_charge_in_the_clean_stack": -0.85}, {"atom": "Al37", "bonds_angstrom": {"O101": 1.697, "O100": 1.781, "O221": 1.788, "O99": 1.802}, "bond_angles_degrees": [84.5, 91.9, 96.6, 118.4, 125.7, 129.0], "iao_charge": 1.37, "iao_charge_in_the_clean_stack": 1.35}, {"atom": "O197", "bonds_angstrom": {"Si155": 1.622, "Al27": 1.729}, "bond_angles_degrees": [163.6], "iao_charge": -0.93, "iao_charge_in_the_clean_stack": -0.89}, {"atom": "Al49", "bonds_angstrom": {"O208": 1.752, "O70": 1.769, "O112": 1.771, "O200": 1.791}, "bond_angles_degrees": [104.0, 106.5, 107.9, 108.8, 112.0, 117.3], "iao_charge": 1.39, "iao_charge_in_the_clean_stack": 1.33}], "new_bonds_angstrom": {"Al5–O89": 1.84, "Al15–O217": 2.19, "Al25–O236": 2.0, "Al26–O188": 1.97, "Al30–O236": 1.92, "Al44–O236": 2.0, "Al51–O191": 1.94}, "broken_bonds_angstrom": {"Al25–O191": 3.44, "Al30–O175": 3.46, "Al37–O197": 2.83, "Al49–O188": 3.84}, "largest_move_of_a_host_atom_angstrom": {"within 5 Å": 1.75, "beyond": 0.87}, "hirshfeld_spins": {"O236": 0.64, "O175": 0.25}, "hyperfine_couplings_MHz": [{"atom": "O236", "isotope": "O-17", "isotropic": -66.4, "principal_values": [-288.3, 44.2, 44.8]}, {"atom": "O175", "isotope": "O-17", "isotropic": -37.2, "principal_values": [-129.7, 8.8, 9.3]}, {"atom": "O223", "isotope": "O-17", "isotropic": -10.0, "principal_values": [-23.5, -3.4, -3.3]}, {"atom": "Al44", "isotope": "Al-27", "isotropic": -11.7, "principal_values": [-13.4, -13.2, -8.6]}], "localised_orbitals": [{"eV": 2.61, "spin": "down", "filling": 0.0, "share_on_the_near_atoms": 0.96, "largest_shares": {"O236": 0.61, "O175": 0.24}}], "included_correction_for_periodic_images_eV": 0.06, "near_atoms_angstrom": {"O236": [-0.02, -0.19, -0.34], "Al30": [-0.91, -1.3, 0.94], "Al44": [1.9, 0.32, -0.59], "Al25": [-0.27, -0.02, -2.32], "O60": [0.69, -1.31, 1.84], "O175": [-1.48, 1.01, -1.58], "O56": [1.84, 1.57, 0.78], "O96": [-1.86, 0.06, 1.75], "O167": [1.38, 0.63, -2.22], "O223": [2.24, -1.43, -0.54], "O177": [-0.53, -2.76, -0.05], "Al20": [-1.43, 2.59, -0.62], "O230": [-0.73, -1.69, -2.4], "Al32": [2.01, -2.22, 1.07], "O72": [-2.75, -1.49, -0.59], "O70": [-0.96, 2.93, 1.17], "Al36": [-3.16, 0.26, -1.01], "O194": [-2.0, -2.36, 2.09], "O97": [-0.22, 0.56, -4.04], "O191": [-3.69, 0.08, -2.75], "Al49": [-0.11, 4.29, 1.9], "O200": [1.5, 4.41, 1.13], "O208": [0.1, 3.9, 3.59], "O112": [-0.81, -5.1, 1.67], "O221": [2.17, 0.18, -5.01], "Al43": [-3.66, 1.23, -4.05], "Al27": [2.76, -1.47, -4.66], "Al51": [-5.13, -0.94, -3.55], "O99": [2.71, 2.52, -5.96], "Al37": [2.51, 0.86, -6.63], "O197": [3.31, -1.83, -6.26], "O100": [4.28, 0.78, -6.53], "O101": [1.76, 0.39, -8.08], "Si155": [3.8, -2.6, -7.6]}}, "change of HSE06's formation energy in a cell of twice the area, eV": 0.19, "higher_forms_without_the_electronic_search": {"HSE06": [{"eV_higher": 0.03, "net_spin_moment_mu_B": 1, "new_bonds_angstrom": {"Al5–O89": 2.1, "Al11–O121": 1.91, "Al31–O236": 1.87, "Al32–O118": 1.83, "Al32–O236": 1.76, "Al44–O236": 1.8}, "broken_bonds_angstrom": {"Al8–O77": 2.43, "Al30–O175": 3.08, "Al32–O223": 3.09, "Al37–O197": 2.58, "Al39–O206": 3.22}}], "r²SCAN": [{"eV_higher": 0.14, "net_spin_moment_mu_B": 1, "new_bonds_angstrom": {"Al5–O89": 2.07, "Al11–O121": 1.91, "Al31–O236": 1.88, "Al32–O118": 1.83, "Al32–O236": 1.75, "Al44–O236": 1.8}, "broken_bonds_angstrom": {"Al8–O77": 2.42, "Al30–O175": 3.05, "Al32–O223": 3.1, "Al37–O197": 2.59, "Al39–O206": 3.2}}, {"eV_higher": 0.49, "net_spin_moment_mu_B": 1, "new_bonds_angstrom": {"Al5–O89": 2.19, "Al16–O123": 2.03, "Al20–O236": 2.27, "Al25–O236": 1.94, "Al27–O67": 1.89, "Al30–O236": 1.87, "Al35–O59": 2.17, "Al36–O236": 1.97, "Al41–O92": 1.91, "Al46–O175": 2.16}, "broken_bonds_angstrom": {"Al30–O175": 4.43, "Al36–O175": 3.09, "Al41–O67": 2.64}}, {"eV_higher": 0.64, "net_spin_moment_mu_B": 1, "new_bonds_angstrom": {"Al11–O121": 1.93, "Al16–O123": 2.26, "Al18–O92": 2.23, "Al30–O236": 1.97, "Al31–O236": 2.16, "Al32–O118": 1.83, "Al32–O236": 1.83, "Al35–O59": 2.24, "Al44–O236": 1.84}, "broken_bonds_angstrom": {"Al8–O77": 2.52, "Al30–O194": 2.92, "Al32–O223": 3.06, "Al39–O206": 3.02}}, {"eV_higher": 0.89, "net_spin_moment_mu_B": 1, "new_bonds_angstrom": {"Al5–O89": 2.01, "Al30–O236": 1.8, "Al44–O236": 1.8}, "broken_bonds_angstrom": {"Al30–O175": 3.01, "Al37–O197": 2.65}}, {"eV_higher": 0.97, "net_spin_moment_mu_B": 1, "new_bonds_angstrom": {"Al5–O89": 2.08, "Al10–O236": 1.73, "Al11–O121": 2.05, "Al31–O236": 1.78, "Al32–O56": 1.89}, "broken_bonds_angstrom": {"Al8–O77": 2.77, "Al10–O56": 3.58, "Al30–O175": 2.94}}, {"eV_higher": 1.45, "net_spin_moment_mu_B": 1, "new_bonds_angstrom": {"Al18–O92": 2.16, "Al30–O236": 2.01, "Al31–O236": 1.85, "Al32–O58": 2.02, "Al38–O236": 1.98, "Al44–O58": 2.29}, "broken_bonds_angstrom": {"Al23–O58": 3.5, "Al30–O194": 3.06, "Al39–O206": 3.12}}]}}, {"charge": "−2", "formation_energy_eV": {"HSE06": 4.28, "HISS": 5.47, "r²SCAN": 2.32}, "in_HSE06": {"net_spin_moment_mu_B": 0, "atoms": [{"atom": "O236", "bonds_angstrom": {"Al30": 1.811, "Al44": 1.84, "Al25": 1.9}, "bond_angles_degrees": [91.8, 126.8, 128.9], "iao_charge": -0.91}, {"atom": "Al25", "bonds_angstrom": {"O230": 1.764, "O175": 1.764, "O167": 1.81, "O236": 1.9, "O97": 1.915}, "iao_charge": 1.32, "iao_charge_in_the_clean_stack": 1.33}, {"atom": "O191", "bonds_angstrom": {"Al43": 1.744, "Al36": 1.826, "Al51": 1.848}, "bond_angles_degrees": [96.6, 123.0, 137.9], "iao_charge": -0.9, "iao_charge_in_the_clean_stack": -0.91}, {"atom": "Al30", "bonds_angstrom": {"O236": 1.811, "O177": 1.826, "O60": 1.832, "O96": 1.838, "O194": 2.032}, "iao_charge": 1.32, "iao_charge_in_the_clean_stack": 1.33}, {"atom": "O175", "bonds_angstrom": {"Al25": 1.764, "Al20": 1.838, "Al36": 1.896}, "bond_angles_degrees": [100.9, 113.5, 116.9], "iao_charge": -0.9, "iao_charge_in_the_clean_stack": -0.85}, {"atom": "Al37", "bonds_angstrom": {"O101": 1.701, "O100": 1.771, "O221": 1.78, "O99": 1.8}, "bond_angles_degrees": [84.9, 93.1, 96.8, 117.7, 125.3, 128.7], "iao_charge": 1.36, "iao_charge_in_the_clean_stack": 1.35}, {"atom": "O197", "bonds_angstrom": {"Si155": 1.618, "Al27": 1.733}, "bond_angles_degrees": [164.7], "iao_charge": -0.94, "iao_charge_in_the_clean_stack": -0.89}, {"atom": "Al49", "bonds_angstrom": {"O70": 1.756, "O208": 1.76, "O112": 1.77, "O200": 1.79}, "bond_angles_degrees": [104.7, 107.4, 107.6, 108.3, 110.4, 118.1], "iao_charge": 1.38, "iao_charge_in_the_clean_stack": 1.33}], "new_bonds_angstrom": {"Al5–O89": 1.82, "Al15–O217": 2.24, "Al25–O236": 1.9, "Al26–O188": 1.94, "Al30–O236": 1.81, "Al38–O81": 2.17, "Al44–O236": 1.84, "Al51–O191": 1.85}, "broken_bonds_angstrom": {"Al25–O191": 3.53, "Al30–O175": 3.73, "Al37–O197": 2.86, "Al49–O188": 3.82}, "largest_move_of_a_host_atom_angstrom": {"within 5 Å": 1.84, "beyond": 0.94}, "localised_orbitals": [{"eV": 0.6, "spin": "both", "filling": 1.0, "share_on_the_near_atoms": 0.41, "largest_shares": {"O236": 0.25, "O75": 0.14, "O81": 0.08, "O113": 0.08}}], "included_correction_for_periodic_images_eV": 0.35, "near_atoms_angstrom": {"O236": [-0.04, -0.06, -0.32], "Al30": [-0.79, -1.19, 0.88], "Al44": [1.76, 0.27, -0.55], "Al25": [-0.36, 0.08, -2.19], "O60": [0.76, -1.31, 1.86], "O96": [-1.81, 0.05, 1.77], "O56": [1.84, 1.57, 0.82], "O167": [1.36, 0.64, -2.2], "O223": [2.28, -1.45, -0.54], "O177": [-0.52, -2.73, -0.06], "O175": [-1.73, 1.15, -1.87], "O230": [-0.76, -1.63, -2.4], "Al20": [-1.45, 2.53, -0.7], "Al32": [2.04, -2.22, 1.05], "O72": [-2.79, -1.48, -0.64], "O70": [-0.96, 2.94, 1.12], "Al36": [-3.2, 0.27, -1.04], "O194": [-1.95, -2.36, 2.08], "O97": [-0.2, 0.57, -4.03], "Al49": [-0.11, 4.29, 1.86], "O191": [-3.85, 0.04, -2.73], "O200": [1.52, 4.4, 1.13], "O208": [0.1, 3.91, 3.57], "O112": [-0.8, -5.09, 1.67], "O221": [2.17, 0.19, -5.03], "Al43": [-3.67, 1.23, -3.99], "Al27": [2.74, -1.45, -4.66], "Al51": [-5.17, -0.95, -3.56], "O99": [2.72, 2.55, -5.99], "Al37": [2.5, 0.88, -6.64], "O197": [3.31, -1.83, -6.25], "O100": [4.26, 0.78, -6.56], "O101": [1.74, 0.4, -8.09], "Si155": [3.8, -2.59, -7.59]}}, "change of HSE06's formation energy in a cell of twice the area, eV": 0.24, "higher_forms_without_the_electronic_search": {"r²SCAN": [{"eV_higher": 0.73, "net_spin_moment_mu_B": 0, "new_bonds_angstrom": {"Al5–O89": 1.85, "Al11–O121": 1.91, "Al31–O236": 1.81, "Al32–O118": 1.88, "Al32–O236": 1.75, "Al44–O236": 1.86}, "broken_bonds_angstrom": {"Al5–O99": 2.67, "Al8–O77": 2.58, "Al30–O175": 3.05, "Al32–O223": 2.8, "Al37–O197": 2.88, "Al39–O206": 3.18}}, {"eV_higher": 1.13, "net_spin_moment_mu_B": 0, "new_bonds_angstrom": {"Al11–O121": 1.94, "Al18–O92": 2.23, "Al30–O236": 1.96, "Al31–O236": 1.99, "Al32–O118": 1.86, "Al32–O236": 1.85, "Al44–O236": 1.91}, "broken_bonds_angstrom": {"Al8–O77": 2.53, "Al30–O194": 2.92, "Al32–O223": 2.87, "Al39–O206": 3.06}}, {"eV_higher": 1.24, "net_spin_moment_mu_B": 0, "new_bonds_angstrom": {"Al5–O89": 2.1, "Al16–O123": 1.98, "Al20–O236": 2.15, "Al25–O236": 1.98, "Al27–O67": 1.87, "Al30–O236": 1.87, "Al35–O59": 2.1, "Al36–O236": 2.01, "Al41–O92": 1.86, "Al46–O175": 1.88}, "broken_bonds_angstrom": {"Al30–O175": 4.49, "Al36–O175": 3.15, "Al41–O67": 2.76}}, {"eV_higher": 2.17, "net_spin_moment_mu_B": 0, "new_bonds_angstrom": {"Al11–O236": 2.17, "Al18–O92": 2.1, "Al30–O236": 1.93, "Al31–O236": 1.78, "Al32–O58": 1.88, "Al38–O236": 1.87, "Al44–O58": 1.95}, "broken_bonds_angstrom": {"Al8–O116": 2.72, "Al23–O58": 3.58, "Al30–O194": 3.01, "Al31–O58": 2.8, "Al39–O206": 3.05}}]}}], "to_add_to_HSE06's_formation_energies_eV": {"with O from amorphous Al₂O₃ that is in equilibrium with the element Al": 5.0}, "charges_tried_and_not_held": {"HSE06": {"+2": "the charge or a change of bonds went elsewhere in the stack"}, "r²SCAN": {"+2": "a hole lay in the stack's own filled states, wholly or in part"}}, "agreement_of_the_functionals": {"formation_energies_of_one_sign": "4 of 4"}, "run_times": ["r²SCAN relaxation in our DFT code (235 atoms): 40 s on 16 vCPUs (AMD EPYC).", "search of the defect's forms with the learned potential PET-MAD, 2 runs (236 atoms): 248 to 506 s each on 16 vCPUs (AMD EPYC, Intel Xeon).", "r²SCAN single point with a search for lower states in our DFT code (235 atoms): 67 s on 16 vCPUs (AMD EPYC).", "r²SCAN rough single points on the proposed forms in our DFT code, 8 runs (236 atoms): 89 to 157 s each on 16 vCPUs (AMD EPYC 9755, Intel Xeon 6975P-C).", "r²SCAN relaxation in our DFT code, 43 runs (235 to 236 atoms): 9 to 26 s each on one H100.", "relaxations with a learned potential, and not DFT, 8 runs (236 atoms): 9 to 29 s each on one shared H100.", "r²SCAN single point with a search for lower states in our DFT code, 4 runs (236 atoms): 10 to 12 s each on one H100.", "HSE06 relaxation in our DFT code, 2 runs (235 to 470 atoms): 16 to 18 s each on one H200.", "HSE06 single point with a search for lower states in our DFT code (235 atoms): 25 s on one H200.", "HSE06 relaxation in our DFT code, 12 runs (236 to 471 atoms): 12 to 77 s each on one H100.", "HSE06 single point with a search for lower states in our DFT code, 6 runs (236 atoms): 25 to 33 s each on one H100.", "HISS single point with a search for lower states in our DFT code, 4 runs (236 atoms): 37 to 45 s each on one H100.", "HISS single point with a search for lower states in our DFT code (235 atoms): 36 s on one H200.", "TASK single point with a search for lower states in our DFT code, 4 runs (236 atoms): 10 to 11 s each on one H100.", "TASK single point with a search for lower states in our DFT code (235 atoms): 71 s on 16 vCPUs (AMD EPYC)."]}